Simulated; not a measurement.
{"reaction": "VO(OiPr)3 + NH3 → VO(NH2)(OiPr)2 + iPrOH", "what": "Exchange of OiPr in triisopropoxooxovanadium with NH3, in the gas", "ligands": {"OiPr": "isopropoxo", "NH2": "amido"}, "about": "Each species is calculated as one uncharged molecule in vacuum, in its lowest form found, whatever its form in a real solid, liquid or vapour. Molecules are chosen to fill series, and some have never been made.", "series": ["Exchange of OiPr in VO(OiPr)3 with a co-reactant, in the gas"], "method": {"program": "The DFT code, in Gaussian basis sets, with all electrons and scalar relativity (X2C).", "structures": "Shapes, conformers and spins were searched with the learned potential OrbMol-v2. The lowest few of each spin were then relaxed in PBE0-D3(BJ), which also gave the harmonic vibrations. That used x2c-TZVPPall on C and H, and the energies' basis on other atoms.", "energies": "Single points on those structures, each with a search for lower electronic states, in x2c-TZVPPall (quadruple zeta from K on) with added diffuse functions, and with no counterpoise correction. Open shells are unrestricted, and so is a singlet where that lowers it. Each species has the spin that is lowest in ωB97M-V, which is the main method. ωB97M(2) is a double hybrid.", "CCSD(T)": "On restricted Hartree–Fock orbitals, in x2c-TZVPPall, plus MP2's change on going to x2c-QZVPPall with added diffuse functions. Hf to Hg instead have cc-pwCVTZ-PP and cc-pwCVQZ-PP, with core potentials. The valence is correlated, with any shells just under it, and the rest is frozen. It isn't extrapolated to a complete basis.", "thermal_terms": "An ideal gas at 1 bar, of rigid rotors with PBE0-D3(BJ)'s unscaled harmonic vibrations. The entropy of modes under about 100 cm⁻¹ is damped by Grimme's formula. Only one conformer counts, so entropies and free energies of floppy molecules are rough. All the methods share these terms, and the spin–orbit shift.", "charges_and_bond_orders": "Intrinsic charges and spin populations come from the DFT code's own form of intrinsic atomic orbitals, and bond orders are Wiberg–Mayer indices in similar orbitals.", "spin_orbit_coupling": "Only degenerate radicals' first-order lowering is counted, from their PBE0 orbitals, or for a free atom from the DFT code's built-in PBE atom."}, "check_against_measurements": "This reaction counts as unchecked, as the check had too few cases like it. On 30 measured exchange enthalpies (nearly all the mean, per ligand, of replacing all of a centre's halides, methyls or hydrides with HF or water), ωB97M-V is off by a mean of 5 kJ/mol (11%), and passes the marks that were set beforehand.", "check_of_the_search": "Of 139 random reactions that were searched again, with 2.5 times the effort and other random starts, 0 of 263 species and 2 of 32 saddles came out over 4 kJ/mol lower. The largest fall in a barrier was 41 kJ/mol (13%). The reaction enthalpies moved by a mean of 0.1 kJ/mol (0.04%). That leaves out 1 whose repeat hadn't ended.", "products_less_reactants": {"enthalpy_at_298_K_kJ_per_mol": {"ωB97M-V": 56.3, "PBE0-D3(BJ)": 57.3, "r²SCAN-D4": 63.5, "ωB97M(2)": 62.0, "CCSD(T)": 62.3}, "agreement": "The 5 values agree on its sign. They span 7 kJ/mol, or 13% of ωB97M-V's.", "its_parts_kJ_per_mol": {"ωB97M-V electronic energy": 58.4, "spin–orbit shift": 0.0, "PBE0-D3(BJ) zero-point energy": 0.6, "heating to 298 K": -2.6}, "PBE0-D3(BJ)_entropy_at_298_K_J_per_mol_K": 53, "ωB97M-V_Gibbs_energy_at_1_bar_kJ_per_mol": {"298 K": 40, "500 K": 27, "700 K": 14}, "D3(BJ)_dispersion's_part_of_PBE0's_value_kJ_per_mol": 10.6}, "barrier": {"path": "One step, in the reactant's spin, in which one molecule of the co-reactant binds to the centre, and passes a hydrogen to the leaving ligand's donor atom. No other mechanism was searched, and one may be faster. Any complex of the two reactants isn't calculated here. Where a Lewis acid meets a base such as NH3 or H2O, the barrier from their complex can be higher by 100 kJ/mol or more.", "search": "It's the lowest found in 48 tries with the learned potential OrbMol-v2, refined in PBE0-D3(BJ). Only the potential's own saddle, which lies close by, was followed downhill to both sides.", "check_against_measurements": "This kind of step is unchecked, as the check had no such case. A check on 9 measured activation energies (of β-hydride elimination from alkyls of B, Al and Ga, and of the decay of SiH4, Si2H6 and GeH4) missed its marks, as only 5 gave a saddle in PBE0. With ωB97M-V added for such saddles, 9 of the same cases give one, and ωB97M-V is off by a mean of 10 kJ/mol (6.3%), and most on Si2H6, whose saddle lies under its products. Its changes between like molecules are 83% off, and too few are clear for a verdict.", "from_the_separate_reactants_to_the_saddle_without_tunnelling": {"enthalpy_at_298_K_kJ_per_mol": {"ωB97M-V": 80.4, "PBE0-D3(BJ)": 75.1, "r²SCAN-D4": 71.6, "ωB97M(2)": 76.0}, "agreement": "The 4 values agree on its sign. They span 9 kJ/mol, or 11% of ωB97M-V's.", "no_value": {"CCSD(T)": "A run failed, or lacked memory."}, "its_parts_kJ_per_mol": {"ωB97M-V electronic energy": 87.0, "spin–orbit shift": 0.0, "PBE0-D3(BJ) zero-point energy": -1.9, "heating to 298 K": -4.7}, "PBE0-D3(BJ)_entropy_at_298_K_J_per_mol_K": -144, "ωB97M-V_Gibbs_energy_at_1_bar_kJ_per_mol": {"298 K": 123, "500 K": 153, "700 K": 181}, "D3(BJ)_dispersion's_part_of_PBE0's_value_kJ_per_mol": -9.2}, "saddle_in_PBE0-D3(BJ)": {"imaginary_wavenumber_cm⁻¹": 565, "breaking": [{"bond": "N–H", "length_Å": 1.419, "order": 0.33}, {"bond": "V–O", "length_Å": 2.074, "order": 0.36}], "forming": [{"bond": "O–H", "length_Å": 1.089, "order": 0.51}, {"bond": "V–N", "length_Å": 2.058, "order": 0.57}], "moving_hydrogen's_intrinsic_charge_e": 0.35, "centre's_intrinsic_charge_e": 1.48, "atoms_Å": "V 0.000 0.000 0.000; O -1.010 0.467 -1.093; C 2.149 -3.302 -0.717; C 2.115 -1.906 -0.128; C 3.440 -1.183 -0.283; O 1.107 -1.158 -0.776; H 2.359 -3.248 -1.787; H 1.192 -3.806 -0.580; H 2.926 -3.901 -0.239; H 1.874 -1.984 0.942; H 3.707 -1.116 -1.340; H 3.374 -0.172 0.120; H 4.231 -1.721 0.242; C -1.493 -3.940 1.199; C -1.533 -2.708 0.320; C -2.944 -2.237 0.035; O -0.772 -1.677 0.944; H -2.011 -4.772 0.717; H -1.981 -3.741 2.156; H -0.463 -4.239 1.394; H -1.029 -2.922 -0.627; H -3.505 -3.016 -0.484; H -2.935 -1.345 -0.593; H -3.467 -2.007 0.967; C 0.880 3.276 -0.959; C 1.079 2.695 0.426; C 2.341 3.205 1.093; O 1.155 1.288 0.365; H -0.017 2.868 -1.424; H 0.782 4.362 -0.905; H 1.737 3.036 -1.592; H 0.214 2.959 1.051; H 2.461 2.761 2.081; H 3.214 2.947 0.490; H 2.305 4.291 1.201; N -1.093 0.497 1.671; H -1.248 -0.908 1.549; H -0.561 0.907 2.427; H -1.864 1.114 1.455"}}, "rates": {"method": "Transition-state theory for this one path, with no tunnelling or recrossing, for a free precursor molecule in 100 Pa of the co-reactant. It's capped where the step or its reverse would outrun the collisions of hard spheres 5 Å across. Where the two bind by over about 90 kJ/mol, most of the precursor can be held as their complex, and reacts more slowly than this. It's the forward rate alone, in the high-pressure limit, so a small molecule at a reactor's pressure can be far slower, and a surface far faster. The rates aren't checked against measurements, and an error of 10 kJ/mol changes one 8-fold at 300 °C. The methods share their entropies, whose error can be tenfold too, and isn't in the spread.", "200 °C": {"log10_of_the_rate_per_s": {"ωB97M-V": -6.4, "PBE0-D3(BJ)": -5.8, "r²SCAN-D4": -5.5, "ωB97M(2)": -5.9}, "spread_across_methods_in_powers_of_ten": 1.0, "in_ωB97M-V": {"set_by": "the saddle", "ΔH_kJ_per_mol": 81, "log10_of_the_prefactor_of_exp(−ΔH/RT)_per_s": 2.5}}, "300 °C": {"log10_of_the_rate_per_s": {"ωB97M-V": -4.8, "PBE0-D3(BJ)": -4.3, "r²SCAN-D4": -4.0, "ωB97M(2)": -4.4}, "spread_across_methods_in_powers_of_ten": 0.8, "in_ωB97M-V": {"set_by": "the saddle", "ΔH_kJ_per_mol": 82, "log10_of_the_prefactor_of_exp(−ΔH/RT)_per_s": 2.7}}, "400 °C": {"log10_of_the_rate_per_s": {"ωB97M-V": -3.6, "PBE0-D3(BJ)": -3.2, "r²SCAN-D4": -2.9, "ωB97M(2)": -3.3}, "spread_across_methods_in_powers_of_ten": 0.7, "in_ωB97M-V": {"set_by": "the saddle", "ΔH_kJ_per_mol": 83, "log10_of_the_prefactor_of_exp(−ΔH/RT)_per_s": 2.8}}}, "species": [{"species": "VO(OiPr)3", "name": "triisopropoxooxovanadium", "formula": "C9H21O4V", "spin": "singlet", "starts_relaxed": {"by the learned potential": 64, "by DFT, until clearly higher": 2}, "in_PBE0-D3(BJ)": {"bonds_to_the_centre": [{"ligand": "O", "count": 1, "distances_Å": {"V–O": 1.569}, "bond_order": 1.98, "relaxed_force_constant_N_per_m": 841, "ligand's_intrinsic_charge_e": -0.55}, {"ligand": "OiPr", "count": 3, "distances_Å": {"V–O": 1.753}, "bond_order": 0.95, "relaxed_force_constant_N_per_m": 401, "ligand's_intrinsic_charge_e": -0.31}], "angles_degrees": {"O–V–O": [109, 110]}, "centre's_charge_e": {"intrinsic": 1.49, "Bader": 2.28}, "dipole_moment_D": 0.71, "highest_filled_level_eV": -7.71, "orbital_gap_eV": 6.17, "zero_point_energy_kJ_per_mol": 786.3, "entropy_at_298_K_J_per_mol_K": 569, "strongest_harmonic_infrared_bands_[cm⁻¹,km/mol]": [[659, 259], [868, 134], [1014, 583], [1155, 688], [3135, 249]], "atoms_Å": "V 0.000 0.000 0.000; O -0.660 0.439 -1.354; C 1.463 -2.084 -2.370; C 2.257 -1.144 -1.485; C 2.686 0.115 -2.212; O 1.518 -0.816 -0.323; H 0.571 -1.581 -2.749; H 1.156 -2.968 -1.811; H 2.067 -2.404 -3.221; H 3.148 -1.666 -1.118; H 1.812 0.649 -2.590; H 3.237 0.775 -1.541; H 3.330 -0.135 -3.057; C -3.397 -0.552 0.503; C -2.353 -1.646 0.599; C -2.311 -2.519 -0.639; O -1.076 -1.090 0.853; H -4.393 -0.986 0.393; H -3.200 0.083 -0.363; H -3.387 0.067 1.401; H -2.571 -2.273 1.472; H -3.272 -3.017 -0.787; H -1.538 -3.282 -0.543; H -2.098 -1.913 -1.521; C -1.407 3.092 0.751; C 0.077 2.804 0.858; C 0.862 3.354 -0.315; O 0.301 1.413 0.995; H -1.942 2.666 1.601; H -1.585 4.168 0.733; H -1.809 2.660 -0.168; H 0.461 3.247 1.785; H 1.921 3.115 -0.213; H 0.494 2.925 -1.249; H 0.756 4.439 -0.368"}}, {"species": "NH3", "name": "ammonia", "formula": "H3N", "smiles": "N", "spin": "singlet"}, {"species": "VO(NH2)(OiPr)2", "name": "amidodiisopropoxooxovanadium", "formula": "C6H16NO3V", "spin": "singlet", "starts_relaxed": {"by the learned potential": 48, "by DFT, until clearly higher": 3}, "in_PBE0-D3(BJ)": {"bonds_to_the_centre": [{"ligand": "O", "count": 1, "distances_Å": {"V–O": 1.564}, "bond_order": 2.01, "relaxed_force_constant_N_per_m": 859, "ligand's_intrinsic_charge_e": -0.52}, {"ligand": "NH2", "count": 1, "distances_Å": {"V–N": 1.835}, "bond_order": 1.03, "relaxed_force_constant_N_per_m": 373, "ligand's_intrinsic_charge_e": -0.29}, {"ligand": "OiPr", "count": 2, "distances_Å": {"V–O": 1.756}, "bond_order": 0.94, "relaxed_force_constant_N_per_m": 394, "ligand's_intrinsic_charge_e": -0.32}], "angles_degrees": {"N–V–O": [105, 110], "O–V–O": [108, 112]}, "centre's_charge_e": {"intrinsic": 1.45, "Bader": 2.24}, "dipole_moment_D": 0.67, "highest_filled_level_eV": -7.23, "orbital_gap_eV": 5.64, "zero_point_energy_kJ_per_mol": 593.6, "entropy_at_298_K_J_per_mol_K": 510, "strongest_harmonic_infrared_bands_[cm⁻¹,km/mol]": [[338, 151], [746, 173], [1015, 372], [1157, 440], [3134, 166]], "atoms_Å": "V 0.000 0.000 0.000; O -0.717 1.024 -0.939; N 1.724 -0.082 -0.620; H 2.435 -0.669 -0.210; H 2.075 0.442 -1.405; C 0.441 2.886 1.828; C -0.378 1.721 2.346; C -1.869 1.963 2.227; O -0.023 0.527 1.675; H 0.195 3.084 0.782; H 1.507 2.666 1.898; H 0.233 3.786 2.408; H -0.126 1.547 3.399; H -2.160 2.842 2.807; H -2.141 2.133 1.183; H -2.428 1.103 2.599; C -1.327 -2.153 -2.340; C -1.740 -2.192 -0.882; C -3.087 -1.539 -0.644; O -0.753 -1.585 -0.070; H -0.342 -2.602 -2.471; H -2.044 -2.702 -2.953; H -1.289 -1.121 -2.693; H -1.785 -3.237 -0.551; H -3.866 -2.054 -1.210; H -3.061 -0.495 -0.963; H -3.347 -1.575 0.415"}}, {"species": "iPrOH", "name": "isopropanol", "formula": "C3H8O", "smiles": "CC(C)O", "spin": "singlet"}], "run_times": ["search over shapes, conformers and spins, with the learned potential OrbMol-v2, 4 runs (4 to 35 atoms): 11 to 476 s each on 4 vCPUs (AMD EPYC).", "PBE0-D3(BJ) relaxations and vibrations, in the DFT code, 2 runs (27 to 35 atoms): 347 to 840 s each on 16 vCPUs (AMD EPYC).", "single points in four functionals, with PBE0's charges and bond orders, in the DFT code, 3 runs (27 to 39 atoms): 136 to 316 s each on 16 vCPUs (AMD EPYC).", "PBE0-D3(BJ) relaxations and vibrations, in the DFT code, 2 runs (4 to 12 atoms): 7 to 21 s each on 4 vCPUs (AMD EPYC).", "single points in four functionals, with PBE0's charges and bond orders, in the DFT code, 2 runs (4 to 12 atoms): 15 to 40 s each on 4 vCPUs (AMD EPYC).", "CCSD(T) in a triple-zeta basis, and MP2 in a quadruple-zeta one, in the DFT code (35 atoms): 81 s on one H200.", "CCSD(T) in a triple-zeta basis, and MP2 in a quadruple-zeta one, in the DFT code (4 atoms): 3 s on 4 vCPUs (AMD EPYC).", "CCSD(T) in a triple-zeta basis, and MP2 in a quadruple-zeta one, in the DFT code (27 atoms): 52 s on one H100.", "CCSD(T) in a triple-zeta basis, and MP2 in a quadruple-zeta one, in the DFT code (12 atoms): 17 s on 8 vCPUs (AMD EPYC).", "search for the saddle point, with the learned potential OrbMol-v2 (39 atoms): 2,942 s on 4 vCPUs (AMD EPYC).", "PBE0-D3(BJ) saddle search and vibrations, in the DFT code (39 atoms): 435 s on 16 vCPUs (AMD EPYC).", "CCSD(T), not tried on CPUs once it had given no value on a GPU: 2 s on 4 vCPUs (AMD EPYC)."]}